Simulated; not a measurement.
{"formula": "CsOH·2H2O", "space_group": "Pca2_1", "property": "electric field gradients and quadrupole couplings", "method": {"name": "r²SCAN", "program": "dft", "known_error": "In our tests on 74 crystals, 83 quadrupole couplings of various elements lay typically 10% from the measured ones, and within 25% four times in five, though small ones can be far off."}, "notes": ["The gradients are for atoms at rest. Vzz is the tensor's principal value of largest size. A coupling is the size of eQVzz/h, for the isotope's tabulated quadrupole moment Q (Stone, IAEA, INDC(NDS)-0833, 2021). A site's number counts its element's sites in the structure's order.", "Our tests had no ²H. Where water or a CH₃, NH₃ or NH₄ group turns, a measured coupling is an average, and can be far smaller.", "The remaining notes are on the crystal's structure and ground state.", "The gap in r²SCAN is typically 20 to 30% too narrow, by our tests."], "caution": "Some of these results are doubtful; see the notes after them.", "structure": {"cell": {"a": 13.205, "b": 6.745, "c": 9.038}, "sites": [["Cs", "4a", 0.0797, 0.0623, 0], ["Cs", "4a", 0.154, 0.4028, 0.3882], ["O", "4a", 0.0093, 0.3114, 0.6728], ["O", "4a", 0.0597, 0.6843, 0.7395], ["O", "4a", 0.1255, 0.5251, 0.0047], ["O", "4a", 0.1448, 0.8955, 0.3614], ["O", "4a", 0.197, 0.1921, 0.6934], ["O", "4a", 0.2287, 0.8069, 0.6252], ["H", "4a", 0.0341, 0.7507, 0.2454], ["H", "4a", 0.0439, 0.5447, 0.7108], ["H", "4a", 0.0719, 0.5864, 0.0708], ["H", "4a", 0.108, 0.5795, 0.9071], ["H", "4a", 0.1267, 0.7213, 0.692], ["H", "4a", 0.1232, 0.2265, 0.686], ["H", "4a", 0.1777, 0.8663, 0.4588], ["H", "4a", 0.1962, 0.8669, 0.2844], ["H", "4a", 0.2051, 0.0529, 0.6644], ["H", "4a", 0.2246, 0.707, 0.0889]], "relaxed_in": "r²SCAN", "starting_structure": "a measured one from the Crystallography Open Database"}, "values": {"sites": {"Cs1": {"Vzz_1e21_V_per_m2": -5.05, "asymmetry": 0.54, "isotope": "133Cs", "quadrupole_coupling_size_MHz": 0.419, "highest_NQR_line_MHz": 0.087}, "Cs2": {"Vzz_1e21_V_per_m2": 2.24, "asymmetry": 0.89, "isotope": "133Cs", "quadrupole_coupling_size_MHz": 0.186, "highest_NQR_line_MHz": 0.036}, "O1": {"Vzz_1e21_V_per_m2": 12.2, "asymmetry": 0.22, "Vzz_axis": "towards a neighbouring H", "isotope": "17O", "quadrupole_coupling_size_MHz": 7.57, "highest_NQR_line_MHz": 2.25}, "O2": {"Vzz_1e21_V_per_m2": -10.2, "asymmetry": 1.0, "isotope": "17O", "quadrupole_coupling_size_MHz": 6.29, "highest_NQR_line_MHz": 1.66}, "O3": {"Vzz_1e21_V_per_m2": -11.2, "asymmetry": 0.91, "Vzz_axis": "at 89° to the line to its nearest atom, an H", "isotope": "17O", "quadrupole_coupling_size_MHz": 6.93, "highest_NQR_line_MHz": 1.86}, "O4": {"Vzz_1e21_V_per_m2": -12.0, "asymmetry": 0.87, "Vzz_axis": "at 89° to the line to its nearest atom, an H", "isotope": "17O", "quadrupole_coupling_size_MHz": 7.45, "highest_NQR_line_MHz": 2.01}, "O5": {"Vzz_1e21_V_per_m2": -11.7, "asymmetry": 0.95, "Vzz_axis": "at 90° to the line to its nearest atom, an H", "isotope": "17O", "quadrupole_coupling_size_MHz": 7.24, "highest_NQR_line_MHz": 1.93}, "O6": {"Vzz_1e21_V_per_m2": 11.4, "asymmetry": 0.09, "Vzz_axis": "towards a neighbouring H", "isotope": "17O", "quadrupole_coupling_size_MHz": 7.04, "highest_NQR_line_MHz": 2.11}, "H1": {"Vzz_1e21_V_per_m2": 4.17, "asymmetry": 0.02, "isotope": "2H", "quadrupole_coupling_size_MHz": 0.288, "highest_NQR_line_MHz": 0.218}, "H2": {"Vzz_1e21_V_per_m2": 2.69, "asymmetry": 0.13, "isotope": "2H", "quadrupole_coupling_size_MHz": 0.186, "highest_NQR_line_MHz": 0.145}, "H3": {"Vzz_1e21_V_per_m2": 2.18, "asymmetry": 0.16, "isotope": "2H", "quadrupole_coupling_size_MHz": 0.151, "highest_NQR_line_MHz": 0.119}, "H4": {"Vzz_1e21_V_per_m2": 3.35, "asymmetry": 0.1, "isotope": "2H", "quadrupole_coupling_size_MHz": 0.231, "highest_NQR_line_MHz": 0.18}, "H5": {"Vzz_1e21_V_per_m2": 2.21, "asymmetry": 0.15, "isotope": "2H", "quadrupole_coupling_size_MHz": 0.153, "highest_NQR_line_MHz": 0.121}, "H6": {"Vzz_1e21_V_per_m2": 2.47, "asymmetry": 0.1, "isotope": "2H", "quadrupole_coupling_size_MHz": 0.171, "highest_NQR_line_MHz": 0.132}, "H7": {"Vzz_1e21_V_per_m2": 2.63, "asymmetry": 0.14, "isotope": "2H", "quadrupole_coupling_size_MHz": 0.182, "highest_NQR_line_MHz": 0.143}, "H8": {"Vzz_1e21_V_per_m2": 3.02, "asymmetry": 0.12, "isotope": "2H", "quadrupole_coupling_size_MHz": 0.208, "highest_NQR_line_MHz": 0.162}, "H9": {"Vzz_1e21_V_per_m2": 3.35, "asymmetry": 0.11, "isotope": "2H", "quadrupole_coupling_size_MHz": 0.232, "highest_NQR_line_MHz": 0.18}, "H10": {"Vzz_1e21_V_per_m2": 3.95, "asymmetry": 0.01, "isotope": "2H", "quadrupole_coupling_size_MHz": 0.273, "highest_NQR_line_MHz": 0.206}}}, "ground_state": {"method": "r²SCAN", "program": "dft", "energy_above_hull_meV_per_atom": 0, "magnetic_order": "none"}, "notes_on_the_results": {"notes": ["By Löwdin's projections, O1's p orbital along the axis of Vzz holds 1.48 electrons, and the two across it 1.79 each on average; O4's p orbital along the axis of Vzz holds 1.89 electrons, and the two across it 1.57 each on average; O5's p orbital along the axis of Vzz holds 1.88 electrons, and the two across it 1.58 each on average. These counts move charge from anions to cations, so they compare only between sites with like neighbours, and to about 0.03 electron. In our tests such counts followed large changes of a gradient, but not always those of about 10%.", "Where the asymmetry is near 1, Vzz's sign and axis say little."]}, "run_times": {"this_property": ["r²SCAN single point with electric field gradients (72 atoms, 48 k-points): 28 s on 16 vCPUs (AMD EPYC).", "r²SCAN single point (72 atoms, 48 k-points): 53 s on 16 vCPUs (AMD EPYC).", "Together these used 22 vCPU-minutes."]}}